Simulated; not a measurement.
{"formula": "Nb3TeI7", "space_group": "P6_3mc", "property": "Bader charges", "method": {"name": "r²SCAN+rVV10, with Bader's analysis of the density", "program": "our DFT code", "known_error": "In our tests on over 100 crystals, our DFT code's and VASP's mean charges of an element differed by 0.01 e in the median, and by about 0.3 e at most, in perchlorates, where our DFT code's match a calculation with all the electrons."}, "notes": ["Sites are numbered by element in the order of the structure's list, and are given only where an element's atoms differ by 0.05 e or more.", "A Bader charge is not an oxidation state: in a salt it's usually smaller, and in an alloy it also counts how the atoms share the space.", "Our own script averages the atoms' charges, and gives any maximum of the density on a bond between two like atoms of a non-metal or metalloid to those atoms.", "The values leave out spin–orbit coupling."], "caution": "The crystal's structure or ground state is in some doubt; see the notes after the results.", "values": {"mean_charges_e": {"Nb": 1.24, "Te": -0.51, "I": -0.46}, "charges_of_unlike_sites_e": {"I1": -0.5, "I2": -0.41, "I3": -0.49}, "mean_basin_volumes_Å3": {"Nb": 15.8, "Te": 34.6, "I": 39.0}}, "structure": {"cell": {"a": 7.664, "c": 13.939}, "sites": [["Nb", "6c", 0.132, 0.868, 0], ["Te", "2a", 0, 0, 0.1482], ["I", "2b", "1/3", "2/3", 0.8937], ["I", "6c", 0.1691, 0.8309, 0.3685], ["I", "6c", 0.4985, 0.5015, 0.6114]], "relaxed_in": "r²SCAN+rVV10", "starting_structure": "a calculated one from the Materials Project"}, "ground_state": {"method": "r²SCAN+rVV10", "program": "our DFT code", "energy_above_hull_meV_per_atom": 0, "magnetic_order": "none"}, "notes_on_the_results": {"notes": ["The remaining notes are on the crystal's structure and ground state.", "The ground state's band edges weren't searched for again with spin–orbit coupling, so its gap with that may be too wide.", "At its size, the gap in r²SCAN+rVV10 is typically 20 to 40% too narrow, by our tests, and can be under half the real one."]}, "run_times": {"this_property": ["Our DFT code, r²SCAN+rVV10 single point with Bader charges (22 atoms, 75 k-points): 21 s on 16 vCPUs (Intel Xeon)."]}}